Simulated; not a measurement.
{"material": "TaIr on diamond(001)", "family": "contacts to diamond", "design": {"semiconductor": "diamond", "face": "(001)", "contact": "TaIr", "termination": null}, "name": "TaIr on diamond(001)", "semiconductor": "diamond", "semiconductor_face": "(001)", "contact": "TaIr", "contact_structure": "relaxed from COD 1523600", "contact_space_group": "Pmma", "spin": "none, so any magnetic order is left out", "terminating_element": null, "segregated_element": null, "method": "Periodic cells of alternating semiconductor and contact, each with two interfaces and its own orientation of the contact, which takes the strain. The learned potential PET-MAD chose each cell's endings and arrangement. Our DFT code then relaxed all but the semiconductor's middle in r²SCAN (PAW, 480 eV). A barrier joins r²SCAN's Fermi level to the bulk's HSE06 band edges through the electrostatic potential in that middle, with spin–orbit coupling in the valence edge. It and the interface energy are means of the cell's two interfaces. The interface energy is against the bulk semiconductor and the strained contact, whose strain energy is the learned potential's, at the chemical potentials given, which are in the middle of any range that is left free, and against the pure element for any added atoms. That with no reservoir has each cell at the potentials that favour it least, of those that the two crystals allow. A relaxation has settled once its forces are under 0.12 eV/Å and the next step promises under 0.03 eV, or once they are under 0.35 eV/Å and two steps have gained under 0.03 eV.", "check_against_measurements": {"summary": "This method failed its comparison with measurements on such contacts. Against published hole barriers of 38 contacts on bare or terminated diamond, it was 0.62 eV off (root mean square), and 0.31 eV too high on average. The difference between two contacts or terminations was 0.66 eV off, which ties with the 0.67 eV of predicting none. Compounds and interface energies are unchecked. That comparison came before terminated faces were made to keep their order, and a rerun of most of those cases was no better. The calculated gap is 5.30 eV, against a measured 5.47 (as quoted by Baumann and Nemanich, Journal of Applied Physics 83, 2072, 1998). So these values are this method's, and aren't known to be a real contact's.", "properties": {}}, "notes": ["every interface is clean and at 0 K; the search lets the outer 3 to 4 Å of each crystal mix, which for a reactive metal can take up most or all of the contact, as that may be only 11 Å thick", "the search is short and can miss the lowest arrangement, and the barriers have no image lowering or band bending", "the k-mesh is shifted to leave out the zone's centre, so states at a band's very edge aren't sampled; a negative barrier means that the Fermi level lies in the band, and its size is rough", "VASP supplied the band edges' small steps from the k-mesh to the true extrema, and the spin–orbit shift"], "electron_barrier_eV": 4.1, "hole_barrier_eV": 1.19, "hse06_band_gap_eV": 5.3, "interface_energy_J_per_m2": 4.07, "interface_energy_with_no_reservoir_J_per_m2": 4.07, "values_are": "means over the cells", "cells_without_a_result": 0, "barrier_standard_error_eV": 0.12, "barrier_standard_error_is": "from the difference between a cell's two interfaces", "chemical_potentials_against_the_elements_eV": {"C": 0.0, "Ta": -0.64, "Ir": -0.64}, "cells": [{"contact_face": "(100)", "contact_strains_percent": [6.1, -2.7], "area_angstrom2": 57.1, "formula": "C189Ir24Ta24", "electron_barrier_eV": 4.16, "hole_barrier_eV": 1.14, "interface_energy_J_per_m2": 4.16, "rough_electron_barriers_at_the_semiconductors_upper_and_lower_faces_from_the_field_in_its_middle_eV": [4.4, 3.93], "k_mesh": [6, 4, 1], "largest_force_eV_per_angstrom": 0.27, "relaxation_settled": true, "thickest_mixed_layer_angstrom": 0.0, "contact_atoms": 48, "contact_atoms_over_3.6_angstrom_from_the_semiconductors": 32, "structure_from_the_learned_potential": {"lattice_angstrom": [[2.518, 5.035, 0.0], [-10.071, 2.518, 0.0], [-3.353, -0.301, 32.757]], "species": ["Ta", "Ta", "Ta", "Ir", "Ta", "Ir", "Ir", "Ir", "Ta", "Ir", "Ta", "Ir", "Ir", "Ta", "Ir", "Ta", "C", "C", "C", "C", "C", "C", "C", "C", "C", "C", "C", "C", "C", "C", "C", "C", "C", "C", "C", "C", "C", "C", "C", "C", "C", "C", "C", "C", "C", "C", "C", "C", "C", "C", "C", "C", "C", "C", "C", "C", "C", "C", "C", "C", "C", "C", "C", "C", "C", "C", "C", "C", "C", "C", "C", "C", "C", "C", "C", "C", "C", "C", "C", "C", "C", "C", "C", "C", "C", "C", "C", "C", "C", "C", "C", "C", "C", "C", "C", "C", "C", "C", "C", "C", "C", "C", "C", "C", "C", "C", "C", "C", "C", "C", "C", "C", "C", "C", "C", "C", "C", "C", "C", "C", "C", "C", "C", "C", "C", "C", "C", "C", "C", "C", "C", "C", "C", "C", "C", "C", "C", "C", "C", "C", "C", "C", "C", "C", "C", "C", "C", "C", "C", "C", "C", "C", "C", "C", "C", "C", "C", "C", "C", "C", "C", "C", "C", "C", "C", "C", "C", "C", "C", "C", "C", "C", "C", "C", "C", "C", "C", "C", "C", "C", "C", "C", "C", "C", "C", "C", "C", "C", "C", "C", "C", "C", "C", "C", "C", "C", "C", "C", "C", "C", "C", "C", "C", "C", "C", "Ta", "Ir", "Ir", "Ta", "Ta", "Ir", "Ta", "Ir", "Ta", "Ta", "Ir", "Ir", "Ta", "Ir", "Ta", "Ir", "Ta", "Ta", "Ta", "Ta", "Ir", "Ir", "Ir", "Ir", "Ir", "Ir", "Ir", "Ir", "Ta", "Ta", "Ta", "Ta"], "cartesian_positions_angstrom": [[-5.501, 4.832, -12.071], [0.218, 4.841, -12.096], [-0.993, 2.312, -12.045], [-7.068, 7.186, -12.025], [-6.643, 2.234, -11.962], [-8.296, 4.592, -11.962], [-2.644, 4.709, -11.931], [-3.871, 2.112, -11.923], [-3.93, 3.73, -9.814], [-2.108, 1.221, -9.764], [1.614, 3.706, -9.815], [-6.566, 3.684, -9.652], [-1.19, 3.826, -9.668], [0.525, 1.181, -9.648], [-5.855, 6.308, -9.591], [-2.581, 6.208, -9.443], [1.245, 4.955, -8.021], [-1.26, 2.608, -8.038], [-6.279, 5.025, -8.01], [-1.293, 5.032, -7.977], [-6.281, 2.493, -7.978], [-3.805, 2.637, -7.963], [-8.806, 5.052, -7.98], [-8.792, 2.571, -7.967], [-3.774, 4.932, -7.954], [-0.013, 5.036, -7.158], [-2.521, 2.539, -7.162], [-7.549, 5.043, -7.154], [-0.001, 0.01, -7.148], [0.003, 2.517, -7.152], [-5.032, 5.019, -7.138], [-7.547, 2.523, -7.133], [-2.537, 5.025, -7.104], [-5.041, 2.524, -7.106], [-2.515, 1.264, -6.247], [-5.037, 6.293, -6.224], [-7.564, 6.299, -6.234], [-0.016, 3.779, -6.224], [-0.014, 1.266, -6.234], [-7.544, 3.786, -6.22], [-2.524, 6.292, -6.203], [-2.512, 3.769, -6.196], [-5.048, 3.784, -6.194], [-8.822, 3.777, -5.346], [1.251, 3.771, -5.342], [-1.26, 1.26, -5.347], [-6.309, 6.298, -5.351], [-3.779, 6.289, -5.328], [-3.782, 1.257, -5.339], [-1.261, 3.774, -5.329], [-3.778, 3.774, -5.318], [-6.3, 3.785, -5.326], [1.26, 2.511, -4.446], [-8.812, 2.517, -4.452], [1.257, 5.037, -4.45], [-6.294, 5.045, -4.445], [-1.254, 2.514, -4.446], [-3.776, 5.035, -4.436], [-1.258, 5.038, -4.443], [-3.774, 2.511, -4.44], [-6.3, 2.522, -4.445], [-7.553, 2.518, -3.561], [-7.553, 5.036, -3.561], [-5.036, 2.518, -3.561], [-5.036, 5.036, -3.561], [-2.518, 2.518, -3.561], [-2.518, 5.036, -3.561], [0.0, 0.0, -3.561], [0.0, 2.518, -3.561], [0.0, 5.036, -3.561], [-7.553, 3.777, -2.67], [-7.553, 6.294, -2.67], [-5.036, 3.777, -2.67], [-5.036, 6.294, -2.67], [-2.518, 3.777, -2.67], [-5.036, 1.259, -2.67], [0.0, 1.259, -2.67], [0.0, 3.777, -2.67], [-2.518, 1.259, -2.67], [-3.777, 6.294, -1.78], [-6.294, 3.777, -1.78], [-3.777, 1.259, -1.78], [-3.777, 3.777, -1.78], [-1.259, 1.259, -1.78], [-1.259, 3.777, -1.78], [-6.294, 6.294, -1.78], [-8.812, 3.777, -1.78], [1.259, 3.777, -1.78], [-6.294, 2.518, -0.89], [-6.294, 5.036, -0.89], [-3.777, 2.518, -0.89], [-3.777, 5.036, -0.89], [-1.259, 2.518, -0.89], [-1.259, 5.036, -0.89], [-8.812, 2.518, -0.89], [1.259, 2.518, -0.89], [1.259, 5.036, -0.89], [-2.518, 5.036, 0.0], [-5.036, 2.518, 0.0], [0.0, 5.036, 0.0], [-2.518, 2.518, 0.0], [0.0, 0.0, 0.0], [0.0, 2.518, 0.0], [-5.036, 5.036, 0.0], [-7.553, 2.518, 0.0], [-7.553, 5.036, 0.0], [-2.518, 6.294, 0.89], [-5.036, 3.777, 0.89], [-2.518, 1.259, 0.89], [-2.518, 3.777, 0.89], [0.0, 1.259, 0.89], [0.0, 3.777, 0.89], [-5.036, 6.294, 0.89], [-7.553, 3.777, 0.89], [-7.553, 6.294, 0.89], [-1.259, 3.777, 1.78], [-3.777, 1.259, 1.78], [1.259, 3.777, 1.78], [-1.259, 1.259, 1.78], [-6.294, 6.294, 1.78], [-8.812, 3.777, 1.78], [-3.777, 3.777, 1.78], [-3.777, 6.294, 1.78], [-6.294, 3.777, 1.78], [-1.259, 5.036, 2.67], [-3.777, 2.518, 2.67], [1.259, 5.036, 2.67], [-1.259, 2.518, 2.67], [-8.812, 2.518, 2.67], [1.259, 2.518, 2.67], [-3.777, 5.036, 2.67], [-6.294, 2.518, 2.67], [-6.294, 5.036, 2.67], [0.0, 2.518, 3.561], [0.0, 5.036, 3.561], [-7.553, 5.036, 3.561], [0.0, 0.0, 3.561], [-5.036, 5.036, 3.561], [-7.553, 2.518, 3.561], [-2.518, 2.518, 3.561], [-2.518, 5.036, 3.561], [-5.036, 2.518, 3.561], [-5.038, 3.776, 4.444], [-2.519, 3.776, 4.443], [-2.518, 6.292, 4.445], [-5.034, 6.297, 4.45], [-0.008, 3.773, 4.45], [-2.519, 1.256, 4.449], [-7.555, 3.782, 4.45], [-7.556, 6.299, 4.456], [-0.003, 1.256, 4.454], [-1.263, 3.768, 5.336], [-3.777, 3.778, 5.324], [-3.777, 1.251, 5.332], [-3.776, 6.306, 5.333], [-6.297, 3.788, 5.336], [-1.26, 1.252, 5.344], [1.253, 3.782, 5.341], [-8.816, 3.783, 5.346], [-6.296, 6.298, 5.345], [-3.771, 2.511, 6.204], [-3.783, 5.043, 6.208], [-1.257, 5.018, 6.222], [-1.261, 2.509, 6.23], [-6.295, 2.536, 6.222], [1.257, 2.529, 6.233], [-6.293, 5.042, 6.238], [1.257, 5.033, 6.249], [-8.807, 2.525, 6.242], [-5.025, 2.534, 7.075], [-2.522, 5.021, 7.074], [-2.526, 2.486, 7.115], [-5.03, 5.068, 7.119], [2.524, 5.038, 7.13], [-7.556, 5.018, 7.128], [-0.002, 2.537, 7.129], [-7.549, 2.528, 7.15], [-0.012, 5.03, 7.152], [-5.03, 1.265, 7.899], [-2.537, 3.714, 7.962], [-5.017, 3.83, 7.961], [-0.007, 1.31, 7.991], [-7.55, 6.251, 7.988], [-5.031, 6.326, 8.057], [-2.537, 1.23, 8.06], [-7.554, 3.759, 8.062], [-0.011, 3.796, 8.062], [-3.693, 6.314, 8.855], [-3.776, 3.78, 8.861], [-3.873, 1.245, 8.89], [-6.232, 3.799, 8.915], [-1.234, 1.266, 8.936], [-1.343, 3.757, 8.936], [1.306, 3.765, 8.938], [-8.865, 3.796, 8.961], [-6.337, 6.288, 8.954], [-3.386, 5.042, 9.67], [-5.911, 2.526, 9.674], [-1.772, 5.03, 9.692], [1.661, 5.033, 9.713], [-4.109, 2.526, 9.72], [-9.271, 2.531, 9.765], [-6.2, 5.032, 9.824], [-1.292, 2.508, 9.828], [-8.804, 5.044, 9.84], [-4.662, 5.144, 11.481], [-2.848, 2.417, 11.486], [-7.428, 4.891, 11.535], [-0.058, 2.607, 11.646], [-5.607, 2.54, 11.745], [-1.553, 4.945, 11.735], [1.107, 5.179, 11.781], [-8.578, 2.386, 11.742], [-2.979, 3.882, 13.819], [-7.352, 6.311, 13.871], [-5.74, 4.094, 13.883], [-4.394, 6.545, 13.922], [-8.64, 3.815, 13.961], [-1.302, 1.618, 13.963], [-4.141, 1.331, 13.98], [-0.011, 4.068, 14.002], [-5.745, 2.513, 16.176], [-0.051, 2.507, 16.24], [-4.453, 5.005, 16.178], [1.228, 5.024, 16.193], [-8.564, 2.419, 16.227], [-2.923, 2.477, 16.201], [-7.299, 4.942, 16.219], [-1.658, 4.962, 16.222], [-3.172, 5.978, 18.452], [0.002, 0.888, 18.502], [-4.432, 3.447, 18.463], [1.274, 3.43, 18.472], [-7.257, 3.38, 18.547], [-1.6, 3.368, 18.507], [-6.0, 5.904, 18.505], [-2.86, 0.86, 18.473]]}, "structure_relaxed_in_r2scan": {"lattice_angstrom": [[2.518, 5.035, 0.0], [-10.071, 2.518, 0.0], [-3.332, -0.187, 32.713]], "species": ["Ta", "Ta", "Ta", "Ir", "Ta", "Ir", "Ir", "Ir", "Ta", "Ir", "Ta", "Ir", "Ir", "Ta", "Ir", "Ta", "C", "C", "C", "C", "C", "C", "C", "C", "C", "C", "C", "C", "C", "C", "C", "C", "C", "C", "C", "C", "C", "C", "C", "C", "C", "C", "C", "C", "C", "C", "C", "C", "C", "C", "C", "C", "C", "C", "C", "C", "C", "C", "C", "C", "C", "C", "C", "C", "C", "C", "C", "C", "C", "C", "C", "C", "C", "C", "C", "C", "C", "C", "C", "C", "C", "C", "C", "C", "C", "C", "C", "C", "C", "C", "C", "C", "C", "C", "C", "C", "C", "C", "C", "C", "C", "C", "C", "C", "C", "C", "C", "C", "C", "C", "C", "C", "C", "C", "C", "C", "C", "C", "C", "C", "C", "C", "C", "C", "C", "C", "C", "C", "C", "C", "C", "C", "C", "C", "C", "C", "C", "C", "C", "C", "C", "C", "C", "C", "C", "C", "C", "C", "C", "C", "C", "C", "C", "C", "C", "C", "C", "C", "C", "C", "C", "C", "C", "C", "C", "C", "C", "C", "C", "C", "C", "C", "C", "C", "C", "C", "C", "C", "C", "C", "C", "C", "C", "C", "C", "C", "C", "C", "C", "C", "C", "C", "C", "C", "C", "C", "C", "C", "C", "C", "C", "C", "C", "C", "C", "Ta", "Ir", "Ir", "Ta", "Ta", "Ir", "Ta", "Ir", "Ta", "Ta", "Ir", "Ir", "Ta", "Ir", "Ta", "Ir", "Ta", "Ta", "Ta", "Ta", "Ir", "Ir", "Ir", "Ir", "Ir", "Ir", "Ir", "Ir", "Ta", "Ta", "Ta", "Ta"], "cartesian_positions_angstrom": [[-5.502, 4.864, -12.037], [0.253, 4.812, -12.04], [-1.041, 2.333, -12.044], [-6.997, 7.191, -12.056], [-6.617, 2.243, -12.017], [-8.264, 4.63, -11.972], [-2.64, 4.715, -11.926], [-3.824, 2.096, -11.896], [-3.874, 3.732, -9.785], [-1.992, 1.204, -9.573], [1.679, 3.677, -9.811], [-6.554, 3.641, -9.694], [-1.16, 3.846, -9.667], [0.588, 1.179, -9.768], [-5.843, 6.309, -9.574], [-2.546, 6.218, -9.527], [1.231, 4.942, -8.011], [-1.273, 2.554, -8.051], [-6.283, 5.019, -8.029], [-1.275, 5.088, -8.0], [-6.274, 2.454, -7.994], [-3.787, 2.59, -7.977], [-8.806, 5.016, -7.978], [-8.797, 2.612, -7.98], [-3.769, 5.006, -7.964], [-0.01, 5.034, -7.144], [-2.521, 2.531, -7.146], [-7.545, 5.023, -7.157], [-0.007, -0.001, -7.152], [-0.008, 2.498, -7.162], [-5.037, 5.022, -7.146], [-7.543, 2.515, -7.139], [-2.522, 5.055, -7.114], [-5.036, 2.52, -7.117], [-2.509, 1.262, -6.235], [-5.046, 6.289, -6.233], [-7.554, 6.287, -6.242], [-0.019, 3.772, -6.238], [-0.012, 1.253, -6.235], [-7.531, 3.774, -6.228], [-2.524, 6.301, -6.203], [-2.517, 3.777, -6.218], [-5.04, 3.785, -6.214], [-8.81, 3.77, -5.355], [1.252, 3.766, -5.356], [-1.26, 1.259, -5.341], [-6.299, 6.292, -5.348], [-3.787, 6.292, -5.333], [-3.774, 1.263, -5.344], [-1.261, 3.775, -5.339], [-3.779, 3.772, -5.338], [-6.294, 3.78, -5.33], [1.259, 2.51, -4.456], [-8.813, 2.515, -4.454], [1.257, 5.029, -4.456], [-6.295, 5.039, -4.446], [-1.26, 2.517, -4.448], [-3.777, 5.03, -4.446], [-1.256, 5.039, -4.45], [-3.774, 2.514, -4.445], [-6.295, 2.517, -4.445], [-7.553, 2.518, -3.561], [-7.553, 5.036, -3.561], [-5.036, 2.518, -3.561], [-5.036, 5.036, -3.561], [-2.518, 2.518, -3.561], [-2.518, 5.036, -3.561], [0.0, 0.0, -3.561], [0.0, 2.518, -3.561], [0.0, 5.036, -3.561], [-7.553, 3.777, -2.67], [-7.553, 6.294, -2.67], [-5.036, 3.777, -2.67], [-5.036, 6.294, -2.67], [-2.518, 3.777, -2.67], [-5.036, 1.259, -2.67], [0.0, 1.259, -2.67], [0.0, 3.777, -2.67], [-2.518, 1.259, -2.67], [-3.777, 6.294, -1.78], [-6.294, 3.777, -1.78], [-3.777, 1.259, -1.78], [-3.777, 3.777, -1.78], [-1.259, 1.259, -1.78], [-1.259, 3.777, -1.78], [-6.294, 6.294, -1.78], [-8.812, 3.777, -1.78], [1.259, 3.777, -1.78], [-6.294, 2.518, -0.89], [-6.294, 5.036, -0.89], [-3.777, 2.518, -0.89], [-3.777, 5.036, -0.89], [-1.259, 2.518, -0.89], [-1.259, 5.036, -0.89], [-8.812, 2.518, -0.89], [1.259, 2.518, -0.89], [1.259, 5.036, -0.89], [-2.518, 5.036, 0.0], [-5.036, 2.518, 0.0], [0.0, 5.036, 0.0], [-2.518, 2.518, 0.0], [0.0, 0.0, 0.0], [0.0, 2.518, 0.0], [-5.036, 5.036, 0.0], [-7.553, 2.518, 0.0], [-7.553, 5.036, 0.0], [-2.518, 6.294, 0.89], [-5.036, 3.777, 0.89], [-2.518, 1.259, 0.89], [-2.518, 3.777, 0.89], [0.0, 1.259, 0.89], [0.0, 3.777, 0.89], [-5.036, 6.294, 0.89], [-7.553, 3.777, 0.89], [-7.553, 6.294, 0.89], [-1.259, 3.777, 1.78], [-3.777, 1.259, 1.78], [1.259, 3.777, 1.78], [-1.259, 1.259, 1.78], [-6.294, 6.294, 1.78], [-8.812, 3.777, 1.78], [-3.777, 3.777, 1.78], [-3.777, 6.294, 1.78], [-6.294, 3.777, 1.78], [-1.259, 5.036, 2.67], [-3.777, 2.518, 2.67], [1.259, 5.036, 2.67], [-1.259, 2.518, 2.67], [-8.812, 2.518, 2.67], [1.259, 2.518, 2.67], [-3.777, 5.036, 2.67], [-6.294, 2.518, 2.67], [-6.294, 5.036, 2.67], [0.0, 2.518, 3.561], [0.0, 5.036, 3.561], [-7.553, 5.036, 3.561], [0.0, 0.0, 3.561], [-5.036, 5.036, 3.561], [-7.553, 2.518, 3.561], [-2.518, 2.518, 3.561], [-2.518, 5.036, 3.561], [-5.036, 2.518, 3.561], [-5.036, 3.775, 4.449], [-2.518, 3.779, 4.449], [-2.521, 6.294, 4.452], [-5.039, 6.295, 4.453], [-0.001, 3.774, 4.454], [-2.516, 1.257, 4.451], [-7.553, 3.779, 4.452], [-7.551, 6.296, 4.454], [0.004, 1.255, 4.453], [-1.26, 3.771, 5.342], [-3.777, 3.774, 5.335], [-3.776, 1.253, 5.334], [-3.782, 6.3, 5.343], [-6.296, 3.78, 5.342], [-1.254, 1.252, 5.341], [1.262, 3.778, 5.344], [-8.81, 3.774, 5.346], [-6.295, 6.294, 5.352], [-3.774, 2.512, 6.212], [-3.776, 5.037, 6.22], [-1.258, 5.028, 6.226], [-1.261, 2.509, 6.225], [-6.297, 2.53, 6.232], [1.255, 2.52, 6.227], [-6.296, 5.031, 6.239], [1.254, 5.033, 6.241], [-8.812, 2.517, 6.245], [-5.027, 2.539, 7.093], [-2.518, 5.024, 7.094], [-2.522, 2.487, 7.113], [-5.033, 5.058, 7.13], [2.516, 5.035, 7.124], [-7.561, 5.014, 7.126], [-0.002, 2.539, 7.119], [-7.553, 2.522, 7.155], [-0.008, 5.033, 7.149], [-5.027, 1.284, 7.927], [-2.526, 3.715, 7.97], [-5.017, 3.815, 8.0], [-0.002, 1.306, 7.977], [-7.557, 6.245, 7.99], [-5.035, 6.31, 8.062], [-2.528, 1.236, 8.057], [-7.56, 3.762, 8.06], [-0.003, 3.797, 8.053], [-3.705, 6.311, 8.879], [-3.753, 3.764, 8.9], [-3.852, 1.261, 8.912], [-6.26, 3.787, 8.939], [-1.222, 1.272, 8.917], [-1.32, 3.758, 8.928], [1.298, 3.766, 8.938], [-8.872, 3.788, 8.954], [-6.341, 6.281, 8.958], [-3.36, 5.038, 9.694], [-6.078, 2.514, 9.704], [-1.733, 5.034, 9.689], [1.655, 5.042, 9.701], [-3.942, 2.519, 9.77], [-9.28, 2.525, 9.759], [-6.205, 5.035, 9.832], [-1.205, 2.513, 9.789], [-8.84, 5.039, 9.81], [-4.639, 5.15, 11.475], [-2.826, 2.373, 11.54], [-7.468, 4.906, 11.563], [-0.094, 2.647, 11.67], [-5.606, 2.543, 11.708], [-1.576, 4.95, 11.733], [1.215, 5.148, 11.79], [-8.536, 2.38, 11.721], [-2.931, 3.891, 13.753], [-7.227, 6.279, 13.865], [-5.691, 4.08, 13.9], [-4.371, 6.579, 13.931], [-8.582, 3.813, 13.91], [-1.305, 1.642, 13.978], [-4.053, 1.344, 13.935], [0.024, 4.087, 13.994], [-5.76, 2.527, 16.166], [-0.057, 2.539, 16.197], [-4.45, 5.015, 16.148], [1.235, 5.046, 16.151], [-8.581, 2.465, 16.181], [-2.938, 2.526, 16.174], [-7.291, 4.954, 16.194], [-1.639, 4.982, 16.192], [-3.183, 6.025, 18.4], [-0.01, 0.976, 18.414], [-4.424, 3.503, 18.421], [1.289, 3.498, 18.398], [-7.267, 3.44, 18.555], [-1.607, 3.452, 18.493], [-5.975, 5.959, 18.488], [-2.863, 0.941, 18.458]]}}, {"contact_face": "(100)", "contact_strains_percent": [6.8, 0.3], "area_angstrom2": 44.4, "formula": "C141Ir18Ta18", "electron_barrier_eV": 4.05, "hole_barrier_eV": 1.25, "interface_energy_J_per_m2": 3.98, "k_mesh": [6, 4, 1], "largest_force_eV_per_angstrom": 0.223, "relaxation_settled": true, "thickest_mixed_layer_angstrom": 0.0, "contact_atoms": 36, "contact_atoms_over_3.6_angstrom_from_the_semiconductors": 23, "structure_from_the_learned_potential": {"lattice_angstrom": [[2.518, 5.035, 0.0], [-7.553, 2.518, 0.0], [2.634, 0.567, 31.573]], "species": ["Ir", "Ta", "Ta", "Ir", "Ir", "Ta", "Ta", "Ta", "Ir", "Ir", "Ir", "Ta", "C", "C", "C", "C", "C", "C", "C", "C", "C", "C", "C", "C", "C", "C", "C", "C", "C", "C", "C", "C", "C", "C", "C", "C", "C", "C", "C", "C", "C", "C", "C", "C", "C", "C", "C", "C", "C", "C", "C", "C", "C", "C", "C", "C", "C", "C", "C", "C", "C", "C", "C", "C", "C", "C", "C", "C", "C", "C", "C", "C", "C", "C", "C", "C", "C", "C", "C", "C", "C", "C", "C", "C", "C", "C", "C", "C", "C", "C", "C", "C", "C", "C", "C", "C", "C", "C", "C", "C", "C", "C", "C", "C", "C", "C", "C", "C", "C", "C", "C", "C", "C", "C", "C", "C", "C", "C", "C", "C", "C", "C", "C", "C", "C", "C", "C", "C", "C", "C", "C", "C", "C", "C", "C", "C", "C", "C", "C", "C", "C", "C", "C", "C", "C", "C", "C", "C", "C", "C", "C", "C", "C", "Ir", "Ta", "Ir", "Ir", "Ta", "Ta", "Ta", "Ta", "Ir", "Ta", "Ir", "Ir", "Ta", "Ta", "Ta", "Ir", "Ir", "Ir", "Ir", "Ir", "Ir", "Ta", "Ta", "Ta"], "cartesian_positions_angstrom": [[-4.596, 5.356, -12.068], [-0.072, 3.027, -12.022], [-5.965, 2.942, -12.001], [-1.183, 0.439, -11.873], [-2.812, 2.807, -11.844], [-1.781, 5.547, -11.805], [-4.111, 3.744, -9.777], [1.578, 3.854, -9.788], [-6.854, 3.864, -9.661], [-1.271, 3.701, -9.682], [-3.498, 6.328, -9.633], [-2.506, 1.248, -9.403], [-6.301, 2.516, -8.017], [-1.222, 5.034, -8.017], [-3.756, 4.967, -7.999], [1.243, 2.621, -7.987], [-3.768, 2.569, -7.981], [-1.282, 2.53, -7.973], [1.257, 4.973, -7.967], [-2.501, 5.02, -7.165], [-5.035, 2.535, -7.155], [-0.001, -0.001, -7.138], [-5.03, 5.038, -7.148], [-0.005, 2.533, -7.141], [-2.526, 2.518, -7.116], [0.009, 5.023, -7.123], [-2.522, 6.288, -6.248], [0.001, 1.265, -6.23], [-5.031, 6.293, -6.221], [-5.042, 3.781, -6.222], [-2.509, 3.785, -6.212], [-2.52, 1.256, -6.207], [-0.008, 3.77, -6.208], [-3.772, 6.29, -5.344], [-6.296, 3.777, -5.338], [-1.261, 1.262, -5.338], [-1.264, 6.29, -5.344], [-3.774, 3.778, -5.341], [1.253, 3.775, -5.338], [-1.261, 3.775, -5.33], [-6.296, 2.515, -4.448], [-3.771, 5.04, -4.445], [1.26, 5.033, -4.447], [-1.26, 2.514, -4.444], [-3.781, 2.514, -4.451], [-6.291, 5.035, -4.45], [-1.262, 5.038, -4.444], [0.0, 0.0, -3.561], [0.0, 2.518, -3.561], [-5.036, 2.518, -3.561], [-5.036, 5.036, -3.561], [0.0, 5.036, -3.561], [-2.518, 2.518, -3.561], [-2.518, 5.036, -3.561], [0.0, 1.259, -2.67], [0.0, 3.777, -2.67], [-5.036, 3.777, -2.67], [-5.036, 6.294, -2.67], [-2.518, 1.259, -2.67], [-2.518, 3.777, -2.67], [-2.518, 6.294, -2.67], [-3.777, 6.294, -1.78], [-6.294, 3.777, -1.78], [-3.777, 1.259, -1.78], [-3.777, 3.777, -1.78], [1.259, 3.777, -1.78], [-1.259, 1.259, -1.78], [-1.259, 3.777, -1.78], [-6.294, 2.518, -0.89], [1.259, 2.518, -0.89], [-3.777, 2.518, -0.89], [-3.777, 5.036, -0.89], [1.259, 5.036, -0.89], [-1.259, 2.518, -0.89], [-1.259, 5.036, -0.89], [-2.518, 5.036, 0.0], [-5.036, 2.518, 0.0], [0.0, 5.036, 0.0], [-2.518, 2.518, 0.0], [-5.036, 5.036, 0.0], [0.0, 0.0, 0.0], [0.0, 2.518, 0.0], [-2.518, 6.294, 0.89], [-5.036, 3.777, 0.89], [-2.518, 1.259, 0.89], [-2.518, 3.777, 0.89], [-5.036, 6.294, 0.89], [0.0, 1.259, 0.89], [0.0, 3.777, 0.89], [-1.259, 3.777, 1.78], [-3.777, 1.259, 1.78], [1.259, 3.777, 1.78], [-1.259, 1.259, 1.78], [-3.777, 3.777, 1.78], [-3.777, 6.294, 1.78], [-6.294, 3.777, 1.78], [-1.259, 5.036, 2.67], [-3.777, 2.518, 2.67], [1.259, 5.036, 2.67], [-1.259, 2.518, 2.67], [-3.777, 5.036, 2.67], [-6.294, 2.518, 2.67], [1.259, 2.518, 2.67], [0.0, 2.518, 3.561], [0.0, 5.036, 3.561], [-5.036, 5.036, 3.561], [0.0, 0.0, 3.561], [-2.518, 2.518, 3.561], [-2.518, 5.036, 3.561], [-5.036, 2.518, 3.561], [-2.521, 6.299, 4.448], [-2.519, 1.256, 4.447], [-0.003, 3.777, 4.448], [-5.037, 6.295, 4.452], [-2.527, 3.775, 4.443], [-5.031, 3.776, 4.45], [-0.005, 1.258, 4.445], [-1.266, 1.256, 5.335], [-1.274, 3.78, 5.331], [-1.264, 6.294, 5.338], [1.258, 3.77, 5.337], [-6.29, 3.779, 5.335], [-3.774, 6.291, 5.343], [-3.772, 3.768, 5.344], [-1.268, 5.041, 6.234], [-1.266, 2.516, 6.214], [1.26, 2.512, 6.223], [-3.776, 5.023, 6.227], [1.256, 5.034, 6.224], [-6.286, 2.522, 6.23], [-3.776, 2.516, 6.242], [-0.012, 5.022, 7.096], [-0.017, 2.499, 7.085], [-7.538, 2.515, 7.105], [-5.028, 5.021, 7.108], [-2.515, 2.504, 7.12], [-2.529, 5.027, 7.135], [-5.03, 2.519, 7.14], [-0.006, 3.736, 7.96], [-5.022, 6.272, 7.979], [-2.531, 1.246, 8.016], [-0.005, 1.27, 8.02], [-2.508, 3.763, 8.046], [-5.038, 3.786, 8.063], [-2.523, 6.3, 8.068], [1.266, 3.753, 8.748], [-1.228, 3.814, 8.861], [-1.291, 1.181, 8.889], [-3.75, 3.748, 8.907], [-1.24, 6.238, 8.901], [-6.327, 3.871, 8.899], [-3.811, 6.314, 8.924], [1.221, 4.884, 9.71], [-3.508, 5.149, 10.586], [-4.284, 2.596, 10.622], [-1.208, 2.327, 10.629], [-6.911, 2.653, 10.602], [1.374, 2.761, 10.712], [-0.815, 4.88, 10.694], [-1.004, 0.825, 12.861], [-2.676, 3.408, 12.904], [-1.65, 6.073, 12.905], [-4.38, 5.919, 13.016], [0.12, 3.528, 12.963], [-5.725, 3.535, 12.96], [-0.196, 5.186, 15.14], [-4.333, 2.676, 15.146], [-6.075, 5.141, 15.206], [-1.398, 2.581, 15.148], [-3.045, 5.153, 15.2], [-4.796, 7.644, 15.168], [1.225, 4.335, 17.395], [-2.865, 1.824, 17.403], [-4.616, 4.36, 17.386], [-1.613, 4.285, 17.406], [-3.301, 6.882, 17.381], [0.002, 1.746, 17.456]]}, "structure_relaxed_in_r2scan": {"lattice_angstrom": [[2.518, 5.035, 0.0], [-7.553, 2.518, 0.0], [2.68, 0.625, 31.625]], "species": ["Ir", "Ta", "Ta", "Ir", "Ir", "Ta", "Ta", "Ta", "Ir", "Ir", "Ir", "Ta", "C", "C", "C", "C", "C", "C", "C", "C", "C", "C", "C", "C", "C", "C", "C", "C", "C", "C", "C", "C", "C", "C", "C", "C", "C", "C", "C", "C", "C", "C", "C", "C", "C", "C", "C", "C", "C", "C", "C", "C", "C", "C", "C", "C", "C", "C", "C", "C", "C", "C", "C", "C", "C", "C", "C", "C", "C", "C", "C", "C", "C", "C", "C", "C", "C", "C", "C", "C", "C", "C", "C", "C", "C", "C", "C", "C", "C", "C", "C", "C", "C", "C", "C", "C", "C", "C", "C", "C", "C", "C", "C", "C", "C", "C", "C", "C", "C", "C", "C", "C", "C", "C", "C", "C", "C", "C", "C", "C", "C", "C", "C", "C", "C", "C", "C", "C", "C", "C", "C", "C", "C", "C", "C", "C", "C", "C", "C", "C", "C", "C", "C", "C", "C", "C", "C", "C", "C", "C", "C", "C", "C", "Ir", "Ta", "Ir", "Ir", "Ta", "Ta", "Ta", "Ta", "Ir", "Ta", "Ir", "Ir", "Ta", "Ta", "Ta", "Ir", "Ir", "Ir", "Ir", "Ir", "Ir", "Ta", "Ta", "Ta"], "cartesian_positions_angstrom": [[-4.623, 5.362, -12.061], [-0.147, 3.032, -11.88], [-6.047, 2.994, -12.064], [-1.262, 0.429, -11.894], [-2.9, 2.852, -11.898], [-1.844, 5.563, -11.896], [-4.15, 3.703, -9.745], [1.583, 3.915, -9.776], [-6.675, 3.814, -9.612], [-1.436, 4.045, -9.743], [-3.486, 6.248, -9.644], [-2.367, 1.395, -9.535], [-6.303, 2.502, -8.022], [-1.212, 5.164, -7.992], [-3.749, 4.96, -7.998], [1.252, 2.618, -8.011], [-3.763, 2.403, -7.967], [-1.295, 2.48, -8.014], [1.249, 5.001, -7.96], [-2.503, 5.05, -7.147], [-5.044, 2.501, -7.151], [0.002, -0.004, -7.144], [-5.031, 5.042, -7.154], [-0.017, 2.529, -7.172], [-2.521, 2.506, -7.11], [0.007, 5.052, -7.111], [-2.532, 6.292, -6.223], [0.008, 1.262, -6.242], [-5.036, 6.292, -6.228], [-5.035, 3.776, -6.245], [-2.51, 3.784, -6.231], [-2.505, 1.26, -6.192], [-0.013, 3.774, -6.227], [-3.781, 6.294, -5.338], [-6.291, 3.777, -5.351], [-1.247, 1.259, -5.334], [-1.263, 6.294, -5.335], [-3.777, 3.782, -5.35], [1.254, 3.773, -5.347], [-1.261, 3.776, -5.341], [-6.296, 2.518, -4.451], [-3.779, 5.036, -4.45], [1.262, 5.033, -4.449], [-1.255, 2.519, -4.446], [-3.778, 2.519, -4.452], [-6.294, 5.035, -4.453], [-1.262, 5.034, -4.446], [0.0, 0.0, -3.561], [0.0, 2.518, -3.561], [-5.036, 2.518, -3.561], [-5.036, 5.036, -3.561], [0.0, 5.036, -3.561], [-2.518, 2.518, -3.561], [-2.518, 5.036, -3.561], [0.0, 1.259, -2.67], [0.0, 3.777, -2.67], [-5.036, 3.777, -2.67], [-5.036, 6.294, -2.67], [-2.518, 1.259, -2.67], [-2.518, 3.777, -2.67], [-2.518, 6.294, -2.67], [-3.777, 6.294, -1.78], [-6.294, 3.777, -1.78], [-3.777, 1.259, -1.78], [-3.777, 3.777, -1.78], [1.259, 3.777, -1.78], [-1.259, 1.259, -1.78], [-1.259, 3.777, -1.78], [-6.294, 2.518, -0.89], [1.259, 2.518, -0.89], [-3.777, 2.518, -0.89], [-3.777, 5.036, -0.89], [1.259, 5.036, -0.89], [-1.259, 2.518, -0.89], [-1.259, 5.036, -0.89], [-2.518, 5.036, 0.0], [-5.036, 2.518, 0.0], [0.0, 5.036, 0.0], [-2.518, 2.518, 0.0], [-5.036, 5.036, 0.0], [0.0, 0.0, 0.0], [0.0, 2.518, 0.0], [-2.518, 6.294, 0.89], [-5.036, 3.777, 0.89], [-2.518, 1.259, 0.89], [-2.518, 3.777, 0.89], [-5.036, 6.294, 0.89], [0.0, 1.259, 0.89], [0.0, 3.777, 0.89], [-1.259, 3.777, 1.78], [-3.777, 1.259, 1.78], [1.259, 3.777, 1.78], [-1.259, 1.259, 1.78], [-3.777, 3.777, 1.78], [-3.777, 6.294, 1.78], [-6.294, 3.777, 1.78], [-1.259, 5.036, 2.67], [-3.777, 2.518, 2.67], [1.259, 5.036, 2.67], [-1.259, 2.518, 2.67], [-3.777, 5.036, 2.67], [-6.294, 2.518, 2.67], [1.259, 2.518, 2.67], [0.0, 2.518, 3.561], [0.0, 5.036, 3.561], [-5.036, 5.036, 3.561], [0.0, 0.0, 3.561], [-2.518, 2.518, 3.561], [-2.518, 5.036, 3.561], [-5.036, 2.518, 3.561], [-2.52, 6.296, 4.452], [-2.525, 1.259, 4.451], [0.0, 3.777, 4.452], [-5.034, 6.294, 4.453], [-2.517, 3.776, 4.449], [-5.029, 3.776, 4.45], [-0.0, 1.259, 4.449], [-1.266, 1.261, 5.331], [-1.265, 3.78, 5.34], [-1.266, 6.298, 5.348], [1.26, 3.773, 5.341], [-6.288, 3.776, 5.333], [-3.772, 6.295, 5.345], [-3.769, 3.772, 5.343], [-1.264, 5.041, 6.239], [-1.269, 2.517, 6.222], [1.257, 2.507, 6.228], [-3.77, 5.025, 6.232], [1.264, 5.04, 6.222], [-6.29, 2.526, 6.233], [-3.774, 2.524, 6.253], [-0.002, 5.037, 7.098], [-0.026, 2.511, 7.095], [-7.54, 2.521, 7.109], [-5.018, 5.026, 7.106], [-2.508, 2.521, 7.139], [-2.524, 5.038, 7.139], [-5.04, 2.53, 7.137], [-0.008, 3.756, 7.978], [-5.008, 6.272, 7.985], [-2.531, 1.251, 8.036], [-0.013, 1.269, 8.025], [-2.503, 3.782, 8.077], [-5.04, 3.792, 8.067], [-2.522, 6.316, 8.06], [1.278, 3.74, 8.734], [-1.22, 3.854, 8.903], [-1.286, 1.164, 8.91], [-3.765, 3.73, 8.936], [-1.256, 6.316, 8.89], [-6.333, 3.876, 8.896], [-3.793, 6.312, 8.924], [1.256, 4.847, 9.723], [-3.545, 5.137, 10.578], [-4.265, 2.52, 10.683], [-1.17, 2.32, 10.658], [-6.869, 2.696, 10.617], [1.407, 2.856, 10.765], [-0.707, 4.92, 10.733], [-0.955, 0.892, 12.939], [-2.631, 3.446, 12.887], [-1.555, 6.106, 12.961], [-4.277, 6.013, 13.047], [0.144, 3.584, 12.966], [-5.684, 3.637, 12.969], [-0.147, 5.273, 15.168], [-4.3, 2.813, 15.149], [-6.053, 5.28, 15.19], [-1.363, 2.682, 15.189], [-2.982, 5.237, 15.262], [-4.714, 7.74, 15.211], [1.292, 4.408, 17.458], [-2.892, 1.892, 17.402], [-4.643, 4.423, 17.412], [-1.556, 4.342, 17.461], [-3.291, 6.895, 17.441], [0.049, 1.825, 17.465]]}}], "run_times": ["structure search with the learned potential PET-MAD, 2 runs (177 to 237 atoms): 1,909 to 2,121 s each on 16 vCPUs (AMD EPYC).", "r²SCAN relaxation in our DFT code, 2 runs (177 to 237 atoms): 291 to 395 s each on 16 vCPUs (AMD EPYC).", "r²SCAN single point in our DFT code (237 atoms): 1,103 s on 16 vCPUs (AMD EPYC).", "r²SCAN single point in our DFT code (177 atoms): 233 s on 16 vCPUs (AMD EPYC)."]}